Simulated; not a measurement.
{"formula": "Li2LaAcF8", "space_group": "I-4", "property": "band gap", "method": {"name": "HSE06, without phonons or spin–orbit coupling, but for the values that name the coupling", "program": "dft"}, "notes": ["The change that spin–orbit coupling makes to the gap is from HSE06 made self-consistent with it."], "values": {"band_gap_eV": 9.55, "gap_type": "direct", "valence_top_at": "Γ", "conduction_bottom_at": "Γ", "least_direct_gap_eV": 9.55, "band_gap_with_spin_orbit_eV": 9.4, "least_direct_gap_with_spin_orbit_eV": 9.4}, "structure": {"cell": {"a": 5.349, "c": 11.914}, "sites": [["Li", "2a", 0, 0, 0], ["Li", "2c", 0, 0.5, 0.25], ["La", "2b", 0, 0, 0.5], ["Ac", "2d", 0, 0.5, 0.75], ["F", "8g", 0.1388, 0.2289, 0.3312], ["F", "8g", 0.1512, 0.7277, 0.9242]], "relaxed_in": "r²SCAN", "starting_structure": "a calculated one from the Alexandria database"}, "ground_state": {"method": "r²SCAN", "program": "dft", "energy_above_hull_meV_per_atom": 59, "band_gap_eV": 7.54, "band_gap_with_spin_orbit_eV": 7.35, "magnetic_order": "none"}, "notes_on_the_results": {"on_the_method": {"known_error": "In our tests on 19 halides to which it gave over 6 eV, HSE06 was 2 eV narrower than the measured gap on average."}}, "run_times": {"this_property": ["HSE06 single point with band energies, 2 runs (12 atoms): 21 s (3×3×3 k-mesh, bands at 2 k-points) and 39 s (32 k-points, bands at 5 k-points) on 16 vCPUs (Intel Xeon).", "HSE06+SOC single point with band energies (12 atoms, 3×3×3 k-mesh, bands at 2 k-points): 2.5 min on 32 vCPUs (Intel Xeon).", "Together these used 95 vCPU-minutes."]}}